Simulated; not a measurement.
{"formula": "Cd2SnBr6", "space_group": "C2/m", "property": "spin–orbit splittings at the band edges", "method": {"name": "r²SCAN with spin–orbit coupling", "program": "dft", "known_error": "In our tests on 11 semiconductors with no atom heavier than tellurium, r²SCAN's split-off energies were typically 5% under the measured ones (in Carrier and Wei, arXiv:cond-mat/0403409), while its gaps are usually too narrow, and its spin splittings have had only one test against measurement (Sakano et al., arXiv:1205.3005)."}, "notes": ["The bands, and so the gap, were made self-consistent with spin–orbit coupling, with no atom moved.", "The crystal has an inversion, which with time reversal keeps every level twofold, so no band's spins are split.", "Coordinates of k are in the reciprocal axes of the conventional cell.", "The remaining notes are on the crystal's structure and ground state.", "The gap of a halide in r²SCAN+rVV10 is typically 25 to 35% too narrow, by our tests."], "values": {"r²SCAN_gap_without_the_coupling_eV": 2.55, "r²SCAN_gap_with_the_coupling_eV": 2.53, "valence_top_at": "near k = (0.92, 0.14, −0.5)", "conduction_bottom_at": "Γ", "valence_spin_splitting_meV": 0, "valence_spin_splitting_coefficient_α_eV_Å": 0, "conduction_spin_splitting_meV": 0, "conduction_spin_splitting_coefficient_α_eV_Å": 0}, "structure": {"cell": {"a": 17.166, "b": 4.064, "c": 8.002, "beta": 99.55}, "sites": [["Cd", "4i", 0.3306, 0, 0.6593], ["Sn", "2a", 0, 0, 0], ["Br", "4i", 0.1753, 0, 0.1023], ["Br", "4i", 0.1672, 0, 0.5808], ["Br", "4i", 0.495, 0, 0.7282]], "relaxed_in": "r²SCAN+rVV10", "starting_structure": "a calculated one from the Alexandria database"}, "ground_state": {"method": "r²SCAN+rVV10", "program": "dft", "energy_above_hull_meV_per_atom": 26, "magnetic_order": "none"}, "notes_on_the_results": {"notes": ["Without the coupling, neither edge is a threefold level that lies clear of the other bands, so no split-off energy is given."]}, "run_times": {"this_property": ["r²SCAN single point, 2 runs (9 atoms): 10 s (36 k-points) and 21 s (162 k-points) on 4 vCPUs (Intel Xeon).", "r²SCAN single point with band energies (9 atoms, 36 k-points, bands at 86 k-points): 4 s on 16 vCPUs (AMD EPYC).", "r²SCAN single point with band energies, 2 runs (9 atoms, 36 k-points): 12 s (bands at 50 k-points) and 18 s (bands at 41 k-points) on 4 vCPUs (Intel Xeon).", "r²SCAN+SOC single point with band energies (9 atoms, 36 k-points, with a search for the band edges over many further k-points): 15 s on 16 vCPUs (Intel Xeon).", "Together these used 9.1 vCPU-minutes."]}}